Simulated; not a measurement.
{"formula": "Ag2Sn3Se4", "space_group": "C2/m", "property": "spin–orbit splittings at the band edges", "method": {"name": "r²SCAN with spin–orbit coupling", "program": "dft", "known_error": "In our tests on 11 semiconductors with no atom heavier than tellurium, r²SCAN's split-off energies were typically 5% under the measured ones (in Carrier and Wei, arXiv:cond-mat/0403409), while its gaps are usually too narrow, and its spin splittings have had only one test against measurement (Sakano et al., arXiv:1205.3005)."}, "notes": ["The bands, and so the gap, were made self-consistent with spin–orbit coupling, with no atom moved.", "The crystal has an inversion, which with time reversal keeps every level twofold, so no band's spins are split.", "Coordinates of k are in the reciprocal axes of the conventional cell.", "The remaining notes are on the crystal's structure and ground state.", "r²SCAN+rVV10 puts Cu's and Ag's filled d levels too high, so such a compound's gap is typically 0.6 to 1.1 eV too narrow, and can close."], "structure": {"cell": {"a": 13.814, "b": 4.287, "c": 9.488, "beta": 127.76}, "sites": [["Ag", "4i", 0.3123, 0, 0.6225], ["Sn", "2a", 0, 0, 0], ["Sn", "4i", 0.3775, 0, 0.2548], ["Se", "4i", 0.0627, 0, 0.3623], ["Se", "4i", 0.317, 0, 0.9146]], "relaxed_in": "r²SCAN+rVV10", "starting_structure": "a calculated one from the Alexandria database"}, "values": {"r²SCAN_gap_without_the_coupling_eV": 0.37, "r²SCAN_gap_with_the_coupling_eV": 0.35, "valence_top_at": "near k = (0.92, 0, −0.37)", "conduction_bottom_at": "near k = (0.88, 0, −0.48)", "valence_spin_splitting_meV": 0, "valence_spin_splitting_coefficient_α_eV_Å": 0, "conduction_spin_splitting_meV": 0, "conduction_spin_splitting_coefficient_α_eV_Å": 0}, "ground_state": {"method": "r²SCAN+rVV10", "program": "dft", "energy_above_hull_meV_per_atom": 73, "magnetic_order": "none"}, "notes_on_the_results": {"notes": ["Without the coupling, neither edge is a threefold level that lies clear of the other bands, so no split-off energy is given."]}, "run_times": {"this_property": ["r²SCAN single point, 2 runs (9 atoms): 10 s (48 k-points) and 19 s (200 k-points) on 4 vCPUs (AMD EPYC).", "r²SCAN single point with band energies (9 atoms, 120 k-points, bands at 169 k-points): 11 s on 16 vCPUs (AMD EPYC).", "r²SCAN single point with band energies, 4 runs (9 atoms, 120 k-points): from 13 s (bands at 10 k-points) to 21 s (bands at 51 k-points) on 4 vCPUs (AMD EPYC), summing to 66 s.", "r²SCAN+SOC single point with band energies (9 atoms, 81 k-points, with a search for the band edges over many further k-points): 18 s on 16 vCPUs (AMD EPYC).", "Together these used 14 vCPU-minutes."]}}